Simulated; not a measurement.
{"formula": "Y2CoGa", "space_group": "P2_1/m", "property": "relaxed structure and formation energy", "method": {"name": "r²SCAN", "program": "dft", "known_error": "On magnetic metals in our tests, it missed measured formation enthalpies by 0.08 eV per atom and volumes by 2% on average. Its competing phases and elements may have used any of our builds. Put on one zero, their energies agreed within 0.13 meV per atom in nine of ten, but about one magnetic run in fifty ended in another state."}, "notes": ["A learned potential took the relaxation's first steps, and DFT finished it. No distortion of lower symmetry was looked for, except any that an order of spins or orbitals brings, so the crystal may be unstable against one.", "The hull is built from a list of measured and predicted phases of these elements, in the same method. Most of those were relaxed by a learned potential and then loosely by DFT, which in a few left the potential's cell as it was.", "In our tests the cohesive energies of 22 transition metals missed by 0.4 eV per atom on average, and a compound carries its elements' errors in proportion.", "The states at the Fermi level are averaged over about 0.1 eV.", "A label such as Y1 counts that element's sites, in the structure's order.", "The formation energy is relative to hcp Y (ferromagnetic in r²SCAN, unlike the real metal; the moments lower that metal by about 40 meV per Y atom), ferromagnetic fcc Co (lower in r²SCAN than its usual form) and α-Ga.", "Our list of phases has no other structure of this formula, so none was compared.", "r²SCAN puts the magnetic metals Cr, Fe and Co too low in energy beside many of their compounds, so one that has been made can seem unstable, most of all where that element is among its competing phases. In our tests, the formation energies of CoSb, Co₂P, Zr₂Co, HfCo₂, FeGe, FeSi and Cr₃Si lay about 0.1 to 0.2 eV per atom above measured ones, but those of Pt's alloys with Cr or Fe (CrPt₃, FePt, FePt₃ and Fe₃Pt) lay about as far below.", "r²SCAN can give a metal moments that are too large, or that the real one lacks, and can choose the wrong order."], "values": {"formation_energy_eV_per_atom": -0.345, "energy_above_hull_meV_per_atom": 113, "cohesive_energy_eV_per_atom": 4.3, "band_gap_eV": 0.0, "states_at_fermi_level_per_eV_per_atom": 0.71, "unenhanced_sommerfeld_coefficient_mJ_per_K2_per_mol_of_atoms": 1.68, "density_g_per_cm3": 5.71, "volume_Å3_per_atom": 22.28, "magnetic_order": "antiferromagnetic", "kind_of_order_is_decided_in_this_method": true, "net_moment_μB_per_formula_unit": 0.0, "dimensions_of_bonding": 3, "is_polar": false, "nearest_neighbours_Å": {"Co–Ga": 2.5, "Y–Co": 2.81}, "neighbours": {"Y1": "3 Co (2 at 2.81 and 1 at 3.39 Å), 4 Ga (2 at 3.07, 1 at 3.08 and 1 at 3.23 Å) and 6 Y (2 at 3.66 and 4 at 3.74 Å)", "Y2": "4 Co (2 at 2.85, 1 at 3.03 and 1 at 3.42 Å), 3 Ga (2 at 3.08 and 1 at 3.10 Å) and 8 Y at 3.54 to 3.75 Å", "Co": "2 Ga at 2.50 Å (97° apart) and 7 Y at 2.81 to 3.42 Å", "Ga": "2 Co at 2.50 Å (97° apart) and 7 Y at 3.07 to 3.23 Å"}, "shortest_distances_of_other_pairs_Å": {"Co–Co": 3.74, "Ga–Ga": 3.74}, "lowest_mixture_of_other_formulas": [{"formula": "Y3Ga2", "space_group": "I4/mcm", "share_of_atoms": 0.625, "formation_energy_eV_per_atom": -0.653, "structure_is_from": "the Materials Project"}, {"formula": "Y3Co8", "space_group": "Im-3m", "share_of_atoms": 0.275, "formation_energy_eV_per_atom": -0.14, "structure_is_by_analogy": true}, {"formula": "YCo", "space_group": "R-3m", "share_of_atoms": 0.1, "formation_energy_eV_per_atom": -0.116, "structure_is_from": "the Materials Project"}], "energy_above_that_mixture_meV_per_atom": 113}, "structure": {"cell": {"a": 5.969, "b": 3.744, "c": 8.479, "beta": 109.87}, "sites": [["Y", "2e", 0.2008, 0.25, 0.4111], ["Y", "2e", 0.7324, 0.25, 0.9418], ["Co", "2e", 0.1241, 0.25, 0.7892], ["Ga", "2e", 0.653, 0.25, 0.2844]], "relaxed_in": "r²SCAN", "before_relaxation": {"source": "a calculated one from the Alexandria database", "space_group": "P2_1/m", "cell": {"a": 5.991, "b": 3.731, "c": 8.419, "beta": 110.8}, "sites": [["Y", "2e", 0.1941, 0.25, 0.4051], ["Y", "2e", 0.7349, 0.25, 0.9477], ["Co", "2e", 0.1235, 0.25, 0.7893], ["Ga", "2e", 0.6504, 0.25, 0.2859]]}}, "run_times": {"relaxation_and_ground_state": ["The learned potential PET-OMat, first guess at the structure, which DFT may not use (8 atoms): 9 s on 4 vCPUs (AMD EPYC).", "r²SCAN single point, 6 runs (8 atoms): from 12 s (192 k-points, light settings) to 41 s (192 k-points, spin-polarised, light settings) on 4 vCPUs (AMD EPYC), summing to 2.4 min.", "r²SCAN single point, 11 runs (spin-polarised): from 12 s (16 atoms, 96 k-points, light settings) to 36 s (16 atoms, 270 k-points) on 16 vCPUs (AMD EPYC), summing to 3.5 min.", "r²SCAN relaxation, 2 runs (spin-polarised): 33 s (8 atoms, 240 k-points, 7 steps) and 37 s (16 atoms, 120 k-points, 5 steps) on 16 vCPUs (AMD EPYC).", "r²SCAN single point with band energies (16 atoms, 270 k-points, bands at 204 k-points, spin-polarised): 79 s on 16 vCPUs (AMD EPYC).", "Together these used 1.8 vCPU-hours."]}}